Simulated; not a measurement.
{"formula": "Mg2ZrCu", "space_group": "P4mm", "property": "relaxed structure and formation energy", "method": {"name": "r²SCAN", "program": "dft", "known_error": "On alloys and other crystals with few anions or none in our tests, it missed measured formation enthalpies by 0.05 eV per atom and volumes by 1.5% on average. Its competing phases and elements may have used any of our builds. Put on one zero, their energies agreed within 0.13 meV per atom in nine of ten, but about one magnetic run in fifty ended in another state."}, "notes": ["The hull is built from a list of measured and predicted phases of these elements, in the same method. Most of those were relaxed by a learned potential and then loosely by DFT, which in a few left the potential's cell as it was.", "In our tests the cohesive energies of 22 transition metals missed by 0.4 eV per atom on average, and a compound carries its elements' errors in proportion.", "The states at the Fermi level are averaged over about 0.1 eV.", "A label such as Mg1 counts that element's sites, in the structure's order.", "The formation energy is relative to hcp Mg, ω-Zr (lower in r²SCAN than its usual form) and fcc Cu.", "r²SCAN can give a metal moments that are too large, or that the real one lacks, and can choose the wrong order."], "caution": "Some of these results are doubtful; see the notes after them.", "structure": {"cell": {"a": 3.114, "c": 8.028}, "sites": [["Mg", "1a", 0, 0, 0], ["Mg", "1b", 0.5, 0.5, 0.2906], ["Zr", "1a", 0, 0, 0.5865], ["Cu", "1b", 0.5, 0.5, 0.802]], "relaxed_in": "r²SCAN", "before_relaxation": {"source": "a calculated one from the Alexandria database", "space_group": "Pmm2", "cell": {"a": 3.002, "b": 3.205, "c": 8.133}, "sites": [["Mg", "1a", 0, 0, 0], ["Mg", "1d", 0.5, 0.5, 0.2898], ["Zr", "1a", 0, 0, 0.5817], ["Cu", "1d", 0.5, 0.5, 0.7997]]}}, "values": {"formation_energy_eV_per_atom": -0.055, "energy_above_hull_meV_per_atom": 42, "cohesive_energy_eV_per_atom": 3.31, "band_gap_eV": 0.0, "states_at_fermi_level_per_eV_per_atom": 0.5, "unenhanced_sommerfeld_coefficient_mJ_per_K2_per_mol_of_atoms": 1.19, "density_g_per_cm3": 4.34, "volume_Å3_per_atom": 19.47, "magnetic_order": "ferromagnetic", "kind_of_order_is_decided_in_this_method": false, "net_moment_μB_per_formula_unit": 0.82, "dimensions_of_bonding": 3, "is_polar": true, "nearest_neighbours_Å": {"Mg–Cu": 2.72, "Zr–Cu": 2.8, "Mg–Mg": 3.11}, "neighbours": {"Mg1": "4 Cu at 2.72 Å and 8 Mg (4 at 3.11 and 4 at 3.21 Å)", "Mg2": "8 Mg (4 at 3.11 and 4 at 3.21 Å) and 4 Zr at 3.24 Å [cuboctahedron]", "Zr": "4 Cu at 2.80 Å, 4 Zr at 3.11 Å and 5 Mg (4 at 3.24 and 1 at 3.32 Å)", "Cu": "4 Mg at 2.72 Å, 4 Zr at 2.80 Å and 4 Cu at 3.11 Å [distorted cuboctahedron]"}, "lowest_mixture_of_other_formulas": [{"formula": "MgZrCu2", "space_group": "Fm-3m", "share_of_atoms": 0.5, "formation_energy_eV_per_atom": -0.182, "structure_is_by_analogy": true}, {"formula": "MgZr", "space_group": "P4/nmm", "share_of_atoms": 0.25, "formation_energy_eV_per_atom": -0.023, "structure_is_from": "OQMD"}, {"formula": "Mg", "share_of_atoms": 0.25}], "energy_above_that_mixture_meV_per_atom": 42}, "notes_on_the_results": {"notes": ["DFT reaches this structure both by itself and after a learned potential has taken the relaxation's first steps. No distortion of lower symmetry was looked for, except any that an order of spins or orbitals brings, so the crystal may be unstable against one.", "The crystal's relaxation began in space group Pmm2 with 4 atoms in the primitive cell, and ended within 0.03 Å of the higher symmetry of space group P4mm.", "Another structure of this formula, one from Alexandria in space group I4/mmm, lies 27 meV per atom below the crystal. That structure has a formation energy of −0.082 eV per atom and 19.1 Å³ per atom, and is listed with 8 atoms in its primitive cell. On its own mesh of k-points, that structure's gap is zero in r²SCAN.", "The magnetic order is undecided, since the lowest states are too close to rank with confidence."]}, "run_times": {"relaxation_and_ground_state": ["The learned potential PET-MAD, first guess at the structure, which DFT may not use (4 atoms): 9 s on 4 vCPUs (AMD EPYC).", "r²SCAN single point, 9 runs: from 7 s (4 atoms, 384 k-points, light settings) to 38 s (8 atoms, 256 k-points, spin-polarised, light settings) on 4 vCPUs (Intel Xeon), summing to 2.8 min.", "r²SCAN single point, 2 runs (16 atoms, 96 k-points, spin-polarised, light settings): 17 to 19 s each on 16 vCPUs (Intel Xeon).", "r²SCAN relaxation, 8 runs (spin-polarised): from 16 s (16 atoms, 144 k-points, 2 steps) to 1.8 min (16 atoms, 768 k-points, 7 steps) on 16 vCPUs, summing to 6.0 min.", "r²SCAN relaxation, 2 runs (4 atoms): 32 s (196 k-points, spin-polarised, 5 steps) and 46 s (486 k-points, 11 steps) on 4 vCPUs (Intel Xeon).", "r²SCAN single point, 2 runs (8 atoms, spin-polarised, light settings): 36 s (192 k-points) and 40 s (243 k-points) on 4 vCPUs (Intel Xeon).", "r²SCAN relaxation, 2 runs (16 atoms, 144 k-points, spin-polarised, 6 steps): 3.6 to 3.8 min each on 16 vCPUs (Intel Xeon).", "r²SCAN single point with band energies (4 atoms, 3,072 k-points, bands at 270 k-points, spin-polarised): 22 s on 16 vCPUs (Intel Xeon).", "Together these used 4.2 vCPU-hours."]}}